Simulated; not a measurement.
{"formula": "SrBiO2F", "space_group": "P2_1/m", "property": "orbital make-up of the electronic states", "method": {"name": "r²SCAN, with Löwdin's projections of the states", "program": "our DFT code", "known_error": "In our tests on 61 crystals, our DFT code and VASP agreed within 0.05 eV on a centre and 1 point on a share nine times in ten, but another choice of orbitals often changes a share by 10 to 60% of itself, and typically moves a centre by 0.1 eV, or by 0.3 for an early metal's d and 0.7 for a metal's p."}, "notes": ["Our DFT code projects the states on free atoms' orbitals, made orthogonal by Löwdin's method, and our own script averages over energy, so counts and shares are approximate.", "A shell's centre is the mean energy of the middle 80% of its filled states, over all its element's atoms, and its marks are the means around their 10% and 90% points. Its count includes its share of the bonds, so a formally empty shell has one too.", "What a shell has below the lowest energy that is counted, as in the 2s bands of N, O and F, is left out, so its count can be short.", "Energies are from the valence-band top, and states are counted down to −12 eV, or −17 for Bi 6s. A shell may have gaps between its marks, so its centre is a mean and needn't be a level. Weight in a distant band can pull a mark far out, and the centre too.", "The shares of the highest filled and the lowest empty state are means over any states that are degenerate with them. Those within 0.3 eV can differ, since a flatter band nearby can outweigh that state.", "The rest of the states lies in shells that aren't named, such as most elements' outer s, or in no orbital, as between the atoms. Most metals' empty p shells aren't projected on, so their neighbours' counts and shares take in part of that weight.", "The empty d shell of Sr is projected on for the shares, and not for the counts.", "The d shell of Sr is wide enough to take in part of the neighbours' states, so its weight in the filled states can be too high.", "These states are calculated without spin–orbit coupling, which would split Bi 6p.", "The remaining notes are on the crystal's structure and ground state.", "With spin–orbit coupling a gap in r²SCAN is usually too narrow, so it needn't be nearer the real one than the gap without."], "structure": {"cell": {"a": 6.468, "b": 4.128, "c": 8.059, "beta": 118.51}, "sites": [["Sr", "2e", 0.2168, 0.25, 0.4605], ["Bi", "2e", 0.203, 0.25, 0.9613], ["O", "2e", 0.0338, 0.25, 0.672], ["O", "2e", 0.9486, 0.25, 0.0691], ["F", "2e", 0.5304, 0.25, 0.3745]], "relaxed_in": "r²SCAN", "starting_structure": "a calculated one from the Open Quantum Materials Database"}, "values": {"filled_shells": {"Bi 6s": {"electrons_per_atom": 1.6, "centre_eV": -8.29, "lower_mark_eV": -9.7, "upper_mark_eV": -1.5}, "Bi 6p": {"electrons_per_atom": 1.5, "centre_eV": -3.05, "lower_mark_eV": -4.7, "upper_mark_eV": -0.9}, "O 2p": {"electrons_per_atom": 5.1, "centre_eV": -1.92, "lower_mark_eV": -4.8, "upper_mark_eV": -0.7}, "F 2p": {"electrons_per_atom": 5.8, "centre_eV": -3.12, "lower_mark_eV": -3.5, "upper_mark_eV": -2.5}}, "shares_within_0.3_eV_of_the_valence_band_top_percent": {"O 2p": 64, "Bi 6s": 15, "Bi 6p": 12, "F 2p": 4, "Sr 4d": 2, "the rest": 3}, "shares_within_0.3_eV_of_the_conduction_band_bottom_percent": {"Bi 6p": 54, "O 2p": 20, "Bi 6s": 7, "Sr 4d": 5, "F 2p": 1, "the rest": 13}, "shares_of_the_highest_filled_state_percent": {"O 2p": 64, "Bi 6s": 17, "Bi 6p": 10, "F 2p": 5, "Sr 4d": 1, "the rest": 3}, "shares_of_the_lowest_empty_state_percent": {"Bi 6p": 57, "O 2p": 15, "Sr 4d": 7, "F 2p": 1, "the rest": 20}}, "ground_state": {"method": "r²SCAN", "program": "our DFT code", "energy_above_hull_meV_per_atom": 43, "magnetic_order": "none"}, "notes_on_the_results": {"notes": ["The remaining notes are on the crystal's structure and ground state.", "Without spin–orbit coupling, a wide gap in r²SCAN of an oxide of Bi is typically within about 10% of the measured edge of absorption."]}, "run_times": {"this_property": ["Our DFT code, r²SCAN single point with density of states, 2 runs (10 atoms, 96 k-points, 1,008-point k-mesh for the density of states): 18 to 21 s each on 16 vCPUs (AMD EPYC).", "Of these, the runs added for the analysis of the shells (methods run: r²SCAN) used 4.8 vCPU-minutes.", "Of these, the runs added for the analysis of the band edges (methods run: r²SCAN) used 5.6 vCPU-minutes.", "A calculation may also rest on runs that weren't added for it."]}}